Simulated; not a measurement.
{"series": "XPS lines: Cl on the dangling bonds in a stack of Si₄O₅N₂ on Si(001)", "what_changes": "the site. The atom with the hole differs too, as each member says", "about": "These values are gathered from the members' own records, and the series may have further members that aren't given here. A pair of members is compared in the methods that have both. The methods disagree on it if two put it in opposite orders, each by more than any stated margin, and it's otherwise too close to tell if one is within that margin. Signs are counted likewise. A percentage is null where the mean size is within the margin. Agreement between methods doesn't show that they're right.", "quantities": [{"quantity": "the added atom's Cl 2p₃/₂ binding energy from the valence edge of Si, in eV, with the defect in charge 0", "methods_and_checks": ["XPS binding energies by ΔSCF in VASP 6.6.1, with plane waves to 420 eV and PAW potentials, in the screened hybrid HSE06, the meta-GGA r²SCAN and the GGA PBEsol, each self-consistent. A binding energy is the total energy with one core electron taken from one atom, less the ground state's, with the atoms held. The valence electrons relax about the hole. The hole is spherical and has no spin, and the other core electrons are frozen, so there are no multiplets, spin–orbit splittings, satellites or widths. The structures were relaxed beforehand in our DFT code's HSE06. The runs have the one k-point (¼, ¼, ¼). The electron leaves the cell, and the hole's periodic images are removed by this study's own solution of Komsa and Pasquarello's model, with the layers' calculated optical permittivities. That leaves a lone hole at its nearest interface, with the thick layer on each side going on for ever, and with any layer of under 8.5 Å between them as it is. No layer has free carriers. The defect has the lowest form that a search found near its site, from starts that were built by rule or proposed by learned potentials. It's named as it was built, and its bonds show what it became. Only a few of the added and near atoms have a hole. Most near ones were picked for a bond to an added atom or for the largest change of their potential in our DFT code, so they aren't typical. Each charge has the spin that a search for lower electronic states found in our DFT code, and keeps it with the hole. Of the charges that stayed at the defect, those given are up to three that HSE06 has lowest as the Fermi level crosses the gap of Si, with the one at its top, and the neutral one of a bare O vacancy. None under −4 was tried, and those over +4 only for some impurities and added protons. The defect's own images are removed by that model too, with static permittivities, and its cell is lined up with the clean stack at the far atoms. Each binding energy is calculated as a difference from the same line in a gas, and put on an absolute scale by the measured Cl 2p₃/₂ at 207.22 eV in HCl (as given in Jolly, Lawrence Berkeley Laboratory report LBL-2565, 1974, on an old scale that is probably about 0.2 eV low). A shift uses no measured value. The valence edge of Si is its bulk's, at the layer's middle in the clean stack, in each functional's own bands, and a crystal's includes spin–orbit coupling. Its distance from this cell's last filled level is our DFT code's, with r²SCAN's for PBEsol. A measurement from the Fermi level is higher by that level's height over the edge. Against measurements, this study's HSE06 values (r²SCAN's at metals) were off on average by 0.32 eV (28.4%) in 55 shifts of atoms at interfaces or defects (with the right sign in 50 of the 51 of 0.3 eV or more), 0.33 eV (12.1%) in 16 shifts between layers (with the right sign in 16 of the 16 of 0.3 eV or more) and 0.42 eV (42% of a typical shift of 1 eV) in 38 lines counted from another element's or from a metal's Fermi level. Our marks are 25% with nine right signs in ten for each of the first two groups, and 0.5 eV for the third. By those, the first misses. Without GeO₂'s values, whose miss led us to change Ge's PAW file, the first group was 0.29 eV (26.6%) off, and the first misses. 49 more measured values have no calculated one. A measured peak's assignment to a bonding is itself often inferred, and some were measured on another shell, as Ga's and Ge's 3d. As a test of the frozen core, HSE06's shifts between gas molecules were set against all-electron ΔSCF in PySCF: Cl 2p was, on average over 2 shifts, 0.04 eV (4%) too large. Each value is one atom's, in one small model, and atoms of one bonding differ by a few tenths of an eV in a glass. The core is frozen but for the hole."], "members": [{"member": "a dangling bond on Si, backed by two N and one O, with Cl (built at H148), 4.2 Å into the amorphous Si₄O₅N₂ from interface 1: Cl237, added, with bonds to one Si", "HSE06": 198.88, "r²SCAN": 199.17, "PBEsol": 199.3}, {"member": "a dangling bond on Si, backed by two N and one O, with Cl (built at H150), 2.3 Å into the amorphous Si₄O₅N₂ from interface 1: Cl237, added, with bonds to one Si", "HSE06": 199.06, "r²SCAN": 199.37, "PBEsol": 199.49}], "agreement": {"margin": 0.1, "all methods": {"on_each_member's_sign": {"agree": 2, "disagree": 0}, "on_each_pair's_order": {"agree": 1, "disagree": 0}}, "r²SCAN against HSE06": {"on_each_member's_sign": {"agree": 2, "disagree": 0}, "on_each_pair's_order": {"agree": 1, "disagree": 0}, "mean_difference": 0.3, "mean_absolute_difference_as_percent_of_the_mean_size": 0.2, "mean_absolute_difference_in_changes_between_members_as_percent_of_their_mean_size": 11.1}, "PBEsol against HSE06": {"on_each_member's_sign": {"agree": 2, "disagree": 0}, "on_each_pair's_order": {"agree": 1, "disagree": 0}, "mean_difference": 0.425, "mean_absolute_difference_as_percent_of_the_mean_size": 0.2, "mean_absolute_difference_in_changes_between_members_as_percent_of_their_mean_size": 5.6}}}, {"quantity": "the change that the defect makes in an atom's Si 2p binding energy, in eV, with the defect in charge 0", "methods_and_checks": ["XPS binding energies by ΔSCF in VASP 6.6.1, with plane waves to 420 eV and PAW potentials, in the screened hybrid HSE06, the meta-GGA r²SCAN and the GGA PBEsol, each self-consistent. A binding energy is the total energy with one core electron taken from one atom, less the ground state's, with the atoms held. The valence electrons relax about the hole. The hole is spherical and has no spin, and the other core electrons are frozen, so there are no multiplets, spin–orbit splittings, satellites or widths. The structures were relaxed beforehand in our DFT code's HSE06. The runs have the one k-point (¼, ¼, ¼). The electron leaves the cell, and the hole's periodic images are removed by this study's own solution of Komsa and Pasquarello's model, with the layers' calculated optical permittivities. That leaves a lone hole at its nearest interface, with the thick layer on each side going on for ever, and with any layer of under 8.5 Å between them as it is. No layer has free carriers. The defect has the lowest form that a search found near its site, from starts that were built by rule or proposed by learned potentials. It's named as it was built, and its bonds show what it became. Only a few of the added and near atoms have a hole. Most near ones were picked for a bond to an added atom or for the largest change of their potential in our DFT code, so they aren't typical. Each charge has the spin that a search for lower electronic states found in our DFT code, and keeps it with the hole. Of the charges that stayed at the defect, those given are up to three that HSE06 has lowest as the Fermi level crosses the gap of Si, with the one at its top, and the neutral one of a bare O vacancy. None under −4 was tried, and those over +4 only for some impurities and added protons. The defect's own images are removed by that model too, with static permittivities, and its cell is lined up with the clean stack at the far atoms. Each binding energy is calculated as a difference from the same line in a gas, and put on an absolute scale by the measured Si 2p at 107.3 eV in SiH₄ (as given in Ozaki, arXiv:1607.05544, 2016). A shift uses no measured value. The valence edge of Si is its bulk's, at the layer's middle in the clean stack, in each functional's own bands, and a crystal's includes spin–orbit coupling. Its distance from this cell's last filled level is our DFT code's, with r²SCAN's for PBEsol. A measurement from the Fermi level is higher by that level's height over the edge. Against measurements, this study's HSE06 values (r²SCAN's at metals) were off on average by 0.32 eV (28.4%) in 55 shifts of atoms at interfaces or defects (with the right sign in 50 of the 51 of 0.3 eV or more), 0.33 eV (12.1%) in 16 shifts between layers (with the right sign in 16 of the 16 of 0.3 eV or more) and 0.42 eV (42% of a typical shift of 1 eV) in 38 lines counted from another element's or from a metal's Fermi level. Our marks are 25% with nine right signs in ten for each of the first two groups, and 0.5 eV for the third. By those, the first misses. Without GeO₂'s values, whose miss led us to change Ge's PAW file, the first group was 0.29 eV (26.6%) off, and the first misses. 49 more measured values have no calculated one. A measured peak's assignment to a bonding is itself often inferred, and some were measured on another shell, as Ga's and Ge's 3d. Of the shifts in the first two groups, Si's 36 were 0.20 eV (10.8%) off. As a test of the frozen core, HSE06's shifts between gas molecules were set against all-electron ΔSCF in PySCF: Si 2p was, on average over 5 shifts, 0.26 eV (12%) too large. Each value is one atom's, in one small model, and atoms of one bonding differ by a few tenths of an eV in a glass. The core is frozen but for the hole."], "members": [{"member": "a dangling bond on Si, backed by two N and one O, with Cl (built at H148), 4.2 Å into the amorphous Si₄O₅N₂ from interface 1: Si147, bonded to the added Cl, with bonds to two N, one Cl and one O", "HSE06": 0.88, "r²SCAN": 0.86, "PBEsol": 0.81}, {"member": "a dangling bond on Si, backed by two N and one O, with Cl (built at H150), 2.3 Å into the amorphous Si₄O₅N₂ from interface 1: Si149, bonded to the added Cl, with bonds to two N, one Cl and one O", "HSE06": 0.75, "r²SCAN": 0.74, "PBEsol": 0.68}], "agreement": {"margin": 0.1, "all methods": {"on_each_member's_sign": {"agree": 2, "disagree": 0}, "on_each_pair's_order": {"agree": 1, "disagree": 0}}, "r²SCAN against HSE06": {"on_each_member's_sign": {"agree": 2, "disagree": 0}, "on_each_pair's_order": {"agree": 1, "disagree": 0}, "mean_difference": -0.015, "mean_absolute_difference_as_percent_of_the_mean_size": 1.8, "mean_absolute_difference_in_changes_between_members_as_percent_of_their_mean_size": 7.7}, "PBEsol against HSE06": {"on_each_member's_sign": {"agree": 2, "disagree": 0}, "on_each_pair's_order": {"agree": 1, "disagree": 0}, "mean_difference": -0.07, "mean_absolute_difference_as_percent_of_the_mean_size": 8.6, "mean_absolute_difference_in_changes_between_members_as_percent_of_their_mean_size": 0.0}}}]}